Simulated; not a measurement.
{"formula": "HfTi2Pd", "space_group": "P4mm", "property": "plasma frequency and Fermi velocity", "method": {"name": "r²SCAN", "program": "The DFT code and BoltzTraP2 26.3.1", "known_error": "In our tests on 28 metals, its plasma frequencies missed the measured ones by 13% in the median and were mostly too high, most of all in the magnets Fe and FeSn, at 1.7 and 2.6 times the measured."}, "notes": ["BoltzTraP2 interpolated the bands from 270 irreducible k-points. The sums over the Fermi surface are at 300 K, without spin–orbit coupling. The plasma frequency is Drude's, unscreened. All electrons are taken to have one mean free path λ, which isn't calculated. Correlations that make electrons heavier are left out."], "structure": {"cell": {"a": 3.184, "c": 6.872}, "sites": [["Hf", "1a", 0, 0, 0], ["Ti", "1a", 0, 0, 0.4853], ["Ti", "1b", 0.5, 0.5, 0.7303], ["Pd", "1b", 0.5, 0.5, 0.2563]], "relaxed_in": "r²SCAN", "starting_structure": "a calculated one from the Alexandria database"}, "values": {"plasma_frequency_eV": 4.06, "rms_fermi_velocity_1e5_m_per_s": 3.49, "resistivity_times_mean_free_path_1e-16_ohm_m2": 10.9, "lowest_plasma_frequency_eV": 2.8, "highest_plasma_frequency_eV": 4.56, "resistivity_times_mean_free_path_along_best_axis_1e-16_ohm_m2": 8.71, "resistivity_times_mean_free_path_along_worst_axis_1e-16_ohm_m2": 21.4}, "ground_state": {"method": "r²SCAN", "program": "dft", "energy_above_hull_meV_per_atom": 55, "magnetic_order": "none"}, "notes_on_the_results": {"notes": ["The plasma frequency is 4.56 eV in the ab plane and 2.80 along c, with a root mean square of 4.06. On their own k-mesh, these sums have 0.90 states per eV and atom at the Fermi level.", "The resistivity times λ is 8.71 × 10⁻¹⁶ Ω m² in the ab plane and 21.4 along c, with a harmonic mean of 10.9."]}, "run_times": {"this_property": ["r²SCAN single point with band energies, 3 runs (4 atoms, 576 k-points): from 14 s (bands at 108 k-points) to 22 s (bands at 320 k-points) on 4 vCPUs, summing to 57 s.", "BoltzTraP2, band interpolation and Boltzmann transport, 2 runs (4 atoms, 5 bands): 3 s (108 irreducible k-points) and 4 s (270 irreducible k-points) on 4 vCPUs (AMD EPYC).", "Together these used 4.3 vCPU-minutes."]}}